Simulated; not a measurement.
{"formula": "Rb2CdO2", "space_group": "Pbcn", "property": "Bader charges", "method": {"name": "r²SCAN, with Bader's analysis of the density", "program": "our DFT code", "known_error": "In our tests on over 100 crystals, our DFT code's and VASP's mean charges of an element differed by 0.01 e in the median, and by about 0.3 e at most, in perchlorates, where our DFT code's match a calculation with all the electrons."}, "notes": ["A Bader charge is not an oxidation state: in a salt it's usually smaller, and in an alloy it also counts how the atoms share the space.", "Our own script averages the atoms' charges, and gives any maximum of the density on a bond between two like atoms of a non-metal or metalloid to those atoms.", "The remaining notes are on the crystal's structure and ground state.", "The gap of an oxide of Zn, Cd, In or tetravalent Sn in r²SCAN is often half the real one."], "caution": "The crystal's structure or ground state is in some doubt; see the notes after the results.", "values": {"mean_charges_e": {"Rb": 0.8, "Cd": 1.04, "O": -1.32}, "mean_basin_volumes_Å3": {"Rb": 25.7, "Cd": 18.8, "O": 17.8}}, "structure": {"cell": {"a": 10.598, "b": 6.373, "c": 6.272}, "sites": [["Rb", "8d", 0.1556, 0.1103, 0.0991], ["Cd", "4c", 0, 0.5356, 0.25], ["O", "8d", 0.0959, 0.3112, 0.4825]], "relaxed_in": "r²SCAN", "starting_structure": "a calculated one from the Materials Project"}, "ground_state": {"method": "r²SCAN", "program": "our DFT code", "energy_above_hull_meV_per_atom": 0, "magnetic_order": "none"}, "notes_on_the_results": {"notes": ["The remaining notes are on the crystal's structure and ground state.", "Learned potentials relaxed some other structures of this formula and put them higher, and DFT didn't calculate them, so one may still be lower."]}, "run_times": {"this_property": ["Our DFT code, r²SCAN single point with Bader charges (20 atoms, 90 k-points): 26 s on 4 vCPUs (AMD EPYC)."]}}